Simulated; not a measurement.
{"formula": "SrIrZnSn", "space_group": "R3m", "property": "Mössbauer parameters", "of": {"nucleus": "193Ir"}, "method": {"name": "r²SCAN", "program": "dft", "known_error": "These runs use's own PAW data, which differ from the ground state's."}, "notes": ["Spin–orbit coupling is left out, which can move the gradients at and beside Ir and Sn. In our tests it moved some heavy elements' by next to nothing, and Bi's in Bi₂Se₃ by over half.", "The line was fitted to shifts from −2.26 to +0.26 mm/s, so one outside that range may be further off."], "values": {"sites": {"Ir": {"isomer_shift_mm_per_s": 0.3, "quadrupole_splitting_mm_per_s": 4.09, "Vzz_1e21_V_per_m2": 26.5, "asymmetry": 0, "Vzz_axis": "along c"}}}, "structure": {"cell": {"a": 4.437, "c": 16.996}, "sites": [["Sr", "3a", 0, 0, 0], ["Ir", "3a", 0, 0, 0.1928], ["Zn", "3a", 0, 0, 0.5432], ["Sn", "3a", 0, 0, 0.8043]], "relaxed_in": "r²SCAN", "starting_structure": "a calculated one from the Alexandria database"}, "ground_state": {"method": "r²SCAN", "program": "dft", "energy_above_hull_meV_per_atom": 78, "magnetic_order": "none"}, "notes_on_the_results": {"notes": ["The parameters are for atoms at rest. Velocities are for the γ ray of 73 keV. The splitting has the sign of eQVzz, for the ground level's tabulated quadrupole moment Q of +751 mb (Stone, IAEA, INDC(NDS)-0833, 2021).", "By Löwdin's projections in the DFT code, Ir's d orbitals hold 8.39 electrons, and dxy + dx²−y² − (dxz + dyz)/2 − dz² is −0.11, with z along the axis of Vzz. These counts move charge from anions to cations, so they compare only between sites with like neighbours, and to about 0.03 electron. A positive imbalance makes Vzz more positive, but uneven p orbitals, which aren't counted, often outweigh it.", "The isomer shift is against Ir metal, from the density at the nucleus by a straight line that is fitted to the measured shifts of 7 sites. So few sites make the known error itself unsure, and five of them are complex ions, which we calculated in salts of our own choice."]}, "run_times": {"this_property": ["r²SCAN single point with electric field gradients (4 atoms, 12,800 k-points): 4.7 min on 4 vCPUs (Intel Xeon).", "r²SCAN single point with electric field gradients on a coarser k-mesh as a check (4 atoms, 5,324 k-points): 1.9 min on 4 vCPUs (Intel Xeon).", "r²SCAN single point (4 atoms, 2,560 k-points): 42 s on 4 vCPUs (AMD EPYC).", "Together these used 29 vCPU-minutes."]}}